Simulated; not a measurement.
{"formula": "BaAs2", "space_group": "Pc", "property": "point defect", "of": {"defect": "Ba vacancy", "site": ["Ba", "2a", 0.5516, 0.4163, 0.2027]}, "method": {"name": "HSE06 supercell at one k-point, with the atoms held where r²SCAN+rVV10 left them after a search in PBEsol, and corrected for its size", "program": "VASP 6.6.1, with our DFT code for the band gap and the permittivities, and pydefect 0.10.1 for the correction", "known_error": "This sort of defect wasn't checked systematically, but donors' levels deeper than 0.1 eV were 0.3 eV from measured ones on average, and anion vacancies' 0.5 eV."}, "notes": ["VASP then ran HSE06 on one of the defect's structures and on the perfect cell, with the atoms held. Those are the states that were stable in r²SCAN or might become so, and the hybrid hasn't tested any other charge. The valence-band top is the perfect cell's highest level, moved by r²SCAN's step from its k-point to the true top, and the gap of 0.8 eV is HSE06's by our DFT code."], "caution": "Some of these results are doubtful; see the notes after them.", "structure": {"cell": {"a": 6.58, "b": 12.606, "c": 8.099, "beta": 127.96}, "sites": [["Ba", "2a", 0, 0.0771, 0], ["Ba", "2a", 0.2791, 0.2741, 0.5697], ["Ba", "2a", 0.5516, 0.4163, 0.2027], ["As", "2a", 0.1051, 0.4885, 0.2394], ["As", "2a", 0.4305, 0.0777, 0.9055], ["As", "2a", 0.5727, 0.1083, 0.4622], ["As", "2a", 0.7189, 0.155, 0.2526], ["As", "2a", 0.8529, 0.3439, 1.0026], ["As", "2a", 0.898, 0.3467, 0.7138]], "relaxed_in": "r²SCAN+rVV10", "starting_structure": "a measured one from the Crystallography Open Database"}, "values": {"host_band_gap_eV": 0.82, "stable_charges": null, "transition_levels": [{"charges": "0/-1", "above_valence_band_eV": null, "below_conduction_band_eV": null}, {"charges": "-1/-2", "above_valence_band_eV": null, "below_conduction_band_eV": null}]}, "ground_state": {"method": "r²SCAN+rVV10", "program": "our DFT code", "energy_above_hull_meV_per_atom": 0, "magnetic_order": "none"}, "notes_on_the_results": {"notes": ["Charges from +2 to −2 were calculated, in a supercell of 54 atoms whose images lie 10.4 Å apart. There, at one mean-value k-point, away from Γ, VASP relaxed ten defect structures with PBEsol, and then, with r²SCAN+rVV10, the best at each charge that the defect held. A relaxation stops, often at its first step in the second functional, once it is predicted to gain under 4 meV more in the first or 8 meV in the second, and that gain is counted. One that runs out of steps may have up to 50 meV left. The size correction (after Kumagai and Oba) uses a static permittivity of 16 to 22 by axis. Of three sites it is on the one that is lowest at a charge of 0, by 0.07 and 0.73 eV in PBEsol. Its other charges were started only there, and on another site its levels may differ.", "As the Fermi level rises through the gap, the defect's charge seems to go from 0 to −1, then −2. (0/−1) isn't settled: at a charge of 0, a further hole may well be held like the one before it, but this method can't show by how much. (−1/−2) isn't settled: at a charge of −1, its hole might trap itself in so polar a crystal, and no distortion that would trap it was calculated. It isn't known whether the defect can turn positive.", "Counting from the valence-band top, the study from r²SCAN+rVV10's energies, in the same gap, has (0/−1) not settled; (−1/−2) not settled. Not all of that study's levels are settled.", "At a charge of −2, its 11 nearest As (at first 3.25 to 3.93 Å away) move by up to 0.2 Å outwards and 0.1 Å inwards.", "The study in r²SCAN has these doubts, which the hybrid hasn't tested. Two or more of the vacancy's holes can bond the anions around it in many ways, and the search began from few of those. In our tests on cations' vacancies a wider one lowered some states by over 1 eV, and changed the stable charges of 25 of 38, mostly by adding a positive one low in the gap. So at the charges that hold that many holes the energy may be too high, and a stable charge or a level may be missing or wrong.", "The remaining notes are on the crystal's structure and ground state.", "At its size, the gap in r²SCAN+rVV10 is typically 20 to 40% too narrow, by our tests, and can be under half the real one."]}, "run_times": {"this_property": ["Our DFT code, r²SCAN single point (18 atoms, 18 k-points): 29 s on 4 vCPUs (AMD EPYC).", "Our DFT code, r²SCAN single point (18 atoms, 80 k-points): 26 s on 16 vCPUs (AMD EPYC).", "Our DFT code, r²SCAN single point with band energies, 2 runs (18 atoms, 48 k-points): 47 s (bands at 21 k-points) and 56 s (bands at 108 k-points) on 16 vCPUs (AMD EPYC).", "Our DFT code, r²SCAN single point with band energies (18 atoms, 40 k-points, bands at 4 k-points): 43 s on 4 vCPUs (AMD EPYC).", "Our DFT code, HSE06 single point with band energies (18 atoms, 32 k-points, bands at 5 k-points): 5.3 min on 32 vCPUs (AMD EPYC).", "Our DFT code, r²SCAN DFPT Γ-point phonons, permittivity and Born charges with their ground state (18 atoms, 80 k-points, 196-point k-mesh for the density and further k-points of its own for the field's response): 11 min on 16 vCPUs (AMD EPYC).", "pydefect, finite-size charge corrections, 8 runs: 2 s each on 4 vCPUs, summing to 16 s.", "Its runs, timed or not, include those on the perfect crystal, and the semilocal search for the defect's structures."]}}